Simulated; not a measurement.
{"what": "Modifying a surface, as before an etch: added N, on bare Ir(111)", "coverage": "12 N atoms in the cell, which is 15.7 per nm², or 1 for each (1×1) cell of the unreconstructed face", "series": "The coverage changes, through 1, 3, 4, 6, 9 and 12 in the cell.", "method": "Plane-wave PAW DFT in our DFT code, with a smooth cutoff centred on 570 eV, a shifted 4×4 mesh, a dipole correction, and Gaussian smearing of 0.2 eV, extrapolated to zero. Slabs and gases were relaxed in r²SCAN+rVV10. RPBE and rev-vdW-DF2 are single points on the r²SCAN+rVV10 structures and lattice, and of those only rev-vdW-DF2 has dispersion. The cell keeps the untreated lattice, so a modified layer can be strained. Energies have no zero-point, thermal or spin–orbit terms, and none is a barrier. Each slab's energy had a search for lower electronic states, spin-polarised ones included. Each gas is the lowest of a few shapes, in each functional's own lowest spin, which needn't be the measured ground state.", "starting_surface": "Ir₆₀, over 76.4 Å². The slab was cut from the bulk crystal, with 5 atomic layers. The lowest 2 are held at the bulk's places.", "search": "Basin hopping with short anneals, on the learned potentials PET-MAD-XS and PET-MAD-S (1.6), which have no spin, tried 20,403 structures, with the added atoms on the surface, in its bonds and beneath it. From the lowest, 200 more were tried on another learned potential. In at least one round the lowest there didn't count, as part of its layer had come off or stood too high. The lowest structures on like materials and with other added elements were also tried here, first on a learned potential. The surface's own atoms could move, but none was added or lost. A structure didn't count if a molecule had come off, if two like added atoms had bonded, if one lay among the held atoms, or if it stood over 6 Å above the starting top. DFT calculated 18 of them and relaxed 2, with PET-MAD-S choosing the optimiser's steps. DFT ranked them without spin, apart from the few that had a search for lower states, and then tried 8 of the others again with spin. The lowest in this cell needn't be the real surface's form, nor one that it can reach.", "known_errors": "This kind's check against measurements passed for structures, and missed for energies and levels. In r²SCAN+rVV10, 25 bond lengths of adatoms on metals, Si and Ge were off by a mean 1.3% (0.03 Å), and the commonest site was right in all 30 layers, though for I on Ni(100) the lowest structure was a rebuilt one, and not the measured overlayer. It overbound H, O, Cl and I on metals by a mean 12% of the bond to the free atom (0.41 eV in 14 cases, against a mark of 8%), and by 28% in the four with a halogen. On those 14, rev-vdW-DF2 erred by 12% and RPBE by 5%. They take the lowest calculated coverage, which can be below the measured one. In r²SCAN+rVV10, eight changes of a work function, ionisation energy or electron affinity were off by a mean 38% (0.51 eV, against a mark of 25%), and 11 of 12 measured signs were right. The largest error was 87% (2.6 eV), for O on diamond, where the search found a rebuilt layer that the real surface needn't have. Against nine measured enthalpies of reactions among main-group gases, the bare electronic energies were off by a mean 2% (0.16 eV) in r²SCAN+rVV10, 8% in RPBE, 5% in rev-vdW-DF2 and 2% in HSE06. Against four of tungsten's fluorides, which also lack spin–orbit coupling, r²SCAN+rVV10 overbound by a mean 7% (0.9 eV). Removal energies haven't been checked against measurements, and aren't etch rates. They can jump by several eV between coverages, with how well the hole heals. Of about 1,600 whose remaining atoms another calculation also reached, a fifth were over 10% lower with the rest in its lowest known form. RPBE's removal energies can be far below the others'. In one test each on Si, TiN and HfO₂, relaxing the slabs in RPBE at its own volume raised them by 1, 5 and 19% (up to 0.65 eV), which closed under a fifth of that difference. A second search, twice as hard and from another seed, ended over 0.05 eV a cell above or below the first in 3 of 78 plain overlayers, and in 33 of 76 rebuilt layers. Those 33 differed by a median 3% of the mean reaction energy (0.04 eV), and four by over 10%. On the same structures and one k-point, VASP differed from our DFT code by a mean 0.7% in both 173 reaction energies (0.01 eV) and 100 removal energies (0.03 eV). Lower structures can still have been missed. A rebuilt layer's shift of levels depends on the structure that its search ended in, which all the methods share. In 76 such layers a second search moved it by a mean 22% (0.24 eV) in r²SCAN+rVV10, and by up to 2 eV, with a change of sign. It moved 78 plain overlayers' shifts by a mean 4%, and seven of those by 0.05 to 0.5 eV.", "lowest_structure_in_r²SCAN+rVV10": "Back bonds broken in the cell: 30. Added atoms that lie beneath a neighbour: 6. Atoms other than H, N, O, S and halogens that lie over 1.2 Å from the starting places that they best match: 6 Ir (up to 1.5 Å).", "reaction_energies_eV (negative is downhill)": [{"reaction": "1/2 N₂(g) → N(surface)", "mean_from_the_starting_surface": {"r²SCAN+rVV10": 0.66, "RPBE": 1.15, "rev-vdW-DF2": 0.7}, "methods_on_its_sign": "they agree", "mean_from_9_to_12_in_the_cell": {"r²SCAN+rVV10": 1.24, "RPBE": 1.78, "rev-vdW-DF2": 1.22}}, {"reaction": "N(g) → N(surface)", "mean_from_the_starting_surface": {"r²SCAN+rVV10": -4.14, "RPBE": -3.91, "rev-vdW-DF2": -4.45}, "methods_on_its_sign": "they agree"}, {"reaction": "NH₃(g) → N(surface) + 3/2 H₂(g)", "mean_from_the_starting_surface": {"r²SCAN+rVV10": 1.65, "RPBE": 1.96, "rev-vdW-DF2": 1.54}, "methods_on_its_sign": "they agree"}], "taking_off_an_atom": {"about": "The energy to take one atom of the surface into the gas, alone or with ligands from within 5 Å. PET-MAD-S ranked up to 12 unlike atoms that have enough within that reach, mostly with only their own and the nearest others, and DFT relaxed what the easiest of those left behind. That had no further search, so each value is an upper bound on its reaction's energy in this cell. A lone atom was taken from a modified site. Bonds and moves are net changes, since a like atom can drop into the hole. Only these products were tried.", "from_this_surface": [{"leaves_as": "Ir(g)", "its_unpaired_electrons_in_r²SCAN+rVV10": 3, "energy_eV": {"r²SCAN+rVV10": 8.93, "RPBE": 7.45, "rev-vdW-DF2": 8.9}, "methods_on_the_sign": "they agree", "bonds_cut": {"Ir–N": 3, "Ir–Ir": 6}, "atoms_tried": 2, "largest_move_of_the_rest_Å": 0.23}], "from_the_starting_surface": [{"leaves_as": "Ir(g)", "its_unpaired_electrons_in_r²SCAN+rVV10": 3, "energy_eV": {"r²SCAN+rVV10": 9.39, "RPBE": 8.04, "rev-vdW-DF2": 9.35}, "methods_on_the_sign": "they agree", "bonds_cut": {"Ir–Ir": 9}, "atoms_tried": 1, "largest_move_of_the_rest_Å": 0.05}]}, "the_modified_layer": {"about": "All in r²SCAN+rVV10, as means over each group. For the surface's own atoms, two numbers are the values before and after the modification. Bonds are judged by distance. A back bond joins two of the starting surface's atoms, other than H and terminal groups, and counts as broken once it's 25% longer or another atom has gone into it. ICOHP (more negative for a stronger covalent bond, and not a bond energy) and the bond order ICOBI come from our DFT code's own, still provisional projection, and compare only between bonds of the same elements. Bader's charges are left out where their basins are in doubt. Löwdin's depend on the projection, and show only trends.", "added_atoms": [{"atoms": "6 N, bonded to 3 Ir", "height_over_those_Å": 1.04, "Bader_charge_e": -0.76, "Löwdin_charge_e": -0.6, "N–Ir": {"length_Å": 1.94, "ICOHP_eV": -5.16, "ICOBI": 0.71}}, {"atoms": "6 N, bonded to 4 Ir, with at least one of those over 0.6 Å above it", "height_over_those_Å": -0.24, "Bader_charge_e": -0.91, "Löwdin_charge_e": -0.67, "N–Ir": {"length_Å": 1.974, "ICOHP_eV": -4.54, "ICOBI": 0.57}}], "lowest_and_highest_added_atom_over_the_starting_top_Å": [-0.25, 2.05], "mean_distance_to_the_nearest_like_added_atom_Å": {"N": 2.71}, "the_surface's_atoms": [{"atoms": "6 Ir, bonded to 1 N of the added atoms", "rise_Å": -0.02, "Bader_charge_e": [0.07, 0.25], "change_of_Löwdin_charge_e": 0.13, "back_bonds_an_atom": {"before": 12.0, "kept": 9.0, "broken": 3.0}, "kept_back_bonds": {"to": "Ir", "length_Å": [2.71, 2.705], "ICOHP_eV": [-1.41, -1.49], "ICOBI": [0.219, 0.239]}}, {"atoms": "12 Ir, bonded to 3 N of the added atoms", "rise_Å": 0.87, "Bader_charge_e": [-0.07, 0.72], "change_of_Löwdin_charge_e": 0.57, "back_bonds_an_atom": {"before": 9.0, "kept": 6.5, "broken": 2.5}, "kept_back_bonds": {"to": "Ir", "length_Å": [2.708, 2.801], "ICOHP_eV": [-1.56, -0.93], "ICOBI": [0.286, 0.209]}}], "broken_back_bonds_in_the_cell": 30}, "levels_eV": {"work_function_before_and_after": {"r²SCAN+rVV10": [5.65, 5.95], "RPBE": [5.36, 5.63], "rev-vdW-DF2": [5.77, 6.04]}, "its_change": {"r²SCAN+rVV10": 0.3, "RPBE": 0.28, "rev-vdW-DF2": 0.27}}, "other_structures": {"others_that_r²SCAN+rVV10_relaxed_to_within_0.01_to_0.2_eV_a_cell": 0, "some_with_other_sites_or_bonds (which needn't be the next lowest)": [{"r²SCAN+rVV10_energy_above_this_one_eV_a_cell": 2.69, "added_atoms": "12 N bonded to 3 Ir, in an hcp hollow. Broken bonds of the surface's own: 0."}]}, "structure": {"about": "Relaxed in r²SCAN+rVV10, in Cartesian Å, and without its 36 deepest atoms.", "cell": [[9.391, 0.0, 0.0], [-4.695, 8.133, 0.0], [0.0, 0.0, 28.0]], "added": ["N 1.11 6.78 12.85", "N 5.80 1.36 12.85", "N 5.80 4.07 12.85", "N -3.59 6.78 12.85", "N 1.11 4.07 12.85", "N 1.11 1.36 12.85", "N 3.45 2.71 10.55", "N 3.45 8.13 10.55", "N -1.25 5.42 10.55", "N 3.45 5.42 10.55", "N -1.25 2.71 10.55", "N -1.25 8.13 10.55"], "others": ["Ir 2.27 2.71 12.11", "Ir 2.27 8.13 12.11", "Ir -2.42 5.42 12.11", "Ir 2.27 5.42 12.11", "Ir -2.42 8.13 12.11", "Ir 6.97 2.71 12.11", "Ir 0.04 6.78 11.21", "Ir 4.74 1.35 11.21", "Ir 4.74 4.07 11.21", "Ir 4.74 6.78 11.21", "Ir 0.04 1.35 11.21", "Ir 0.04 4.07 11.21", "Ir -1.56 2.71 8.61", "Ir -1.56 5.42 8.61", "Ir 3.13 0.00 8.61", "Ir 3.13 2.71 8.61", "Ir 3.13 5.42 8.61", "Ir 7.83 0.00 8.61", "Ir 5.47 6.78 8.60", "Ir 0.78 1.35 8.60", "Ir 0.78 4.07 8.60", "Ir 0.78 6.78 8.60", "Ir 5.47 1.35 8.60", "Ir 5.47 4.07 8.60"]}, "run_times": ["r²SCAN+rVV10 relaxation of the starting surface in our DFT code, with other functionals' single points (60 atoms): 1,848 s on 16 vCPUs (AMD EPYC).", "r²SCAN+rVV10 relaxations of a gas in our DFT code, with other functionals' single points, 5 runs (1 to 4 atoms): 29 to 1,211 s each on 8 vCPUs (AMD EPYC, Intel Xeon).", "relaxations with the treatment undone, on the learned potential PET-MAD-S (1.6): 39 s on 32 vCPUs (AMD EPYC 9755).", "r²SCAN+rVV10 relaxations of the surfaces that products leave behind, in our DFT code, with other functionals' single points, 2 runs (59 to 71 atoms): 1,747 to 3,361 s each on 32 vCPUs (Intel Xeon).", "basin hopping on the learned potentials PET-MAD-XS and PET-MAD-S (1.6), 2 runs (72 atoms): 1,502 to 1,620 s each on 16 vCPUs (Intel Xeon).", "random changes to structures, with no calculation: 8 s on 4 vCPUs (AMD EPYC).", "relaxations with a learned potential, and not DFT, 3 runs (72 atoms): 1 to 21 s each on one shared H100.", "r²SCAN+rVV10 relaxations of a coverage's candidates in our DFT code, with other functionals' single points, 2 runs (72 atoms): 3,299 to 6,257 s each on 32 vCPUs (Intel Xeon, Intel Xeon 6975P-C)."]}